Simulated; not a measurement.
{"formula": "LiCu2AsS4", "space_group": "I-42m", "property": "lattice thermal conductivity", "of": {"temperature_K": 300}, "method": {"name": "the phonons' Boltzmann equation with three-phonon, four-phonon and isotope scattering, and wave-like tunnelling between branches, on forces from r²SCAN", "program": "The DFT code, phono3py 4.13 and FourPhonon 1.3, with our own scripts for the force constants", "known_error": "In our test of r²SCAN near 300 K on 44 crystals that are bonded in three dimensions, it lay typically 13% above single crystals' measured values and 50% above polycrystals', and one in ten was off by a factor of 2."}, "notes": ["The crystal is taken as perfectly ordered, and any mixing of its elements on one kind of site, as in a solid solution, would usually lower the conductivity, and greatly if their masses differ widely.", "The conductivity is a mean over directions, for the perfect lattice as it is at 0 K, whether or not that survives to this temperature.", "The force constants were fitted to the forces in 140 randomly displaced supercells, with Born charges found by perturbation theory with r²SCAN.", "The strongest bonds set the cubic forces' share, which says little of a loosely held atom.", "The carriers' medians are weighted by the heat that each mode carries, and that of the free path needn't be the product of the other two. These medians follow whichever modes still carry the heat, so more scattering can raise them.", "Branches are counted from the lowest at each wavevector.", "The phonons' mesh has 1,210 wavevectors, and a listed mode's share of the heat is that of all its equivalent wavevectors together. The modes nearest Γ also stand for the longer waves that the mesh misses, so their shares, and those of the lowest frequencies, depend on the mesh.", "Tunnelling between branches is in the conductivity, and is left out of the shares of the heat and of the medians.", "Wavevectors q are in the reciprocal axes of the conventional cell.", "The remaining notes are on the crystal's structure and ground state.", "r²SCAN puts Cu's and Ag's filled d levels too high, so such a compound's gap is typically 0.6 to 1.1 eV too narrow, and can close."], "values": {"conductivity_W_per_m_K": 4.8, "conductivity_by_axis_W_per_m_K": {"a": 4.7, "b": 4.7, "c": 5.0}, "isotopically_pure_conductivity_W_per_m_K": 4.8, "conductivity_in_100_nm_grains_W_per_m_K": 2.4, "frequency_below_which_heat_is_carried_in_100_nm_grains_cm-1": {"50%": 50, "90%": 91}, "percent_of_heat_by_the_lowest_three_branches_in_100_nm_grains": 88, "lattice_thermal_diffusivity_mm2_per_s": 2.4, "isochoric_heat_capacity_MJ_per_m3_K": 1.97, "heat_carriers": {"median_free_path_nm": 100, "median_speed_km_per_s": 2.5, "median_lifetime_ps": 30, "percent_of_heat_capacity_that_carries_half_the_heat": 0.41}, "frequency_below_which_heat_is_carried_cm-1": {"50%": 39, "90%": 68}, "percent_of_heat_by_frequency_cm-1": {"0 to 20": 15, "20 to 30": 20, "30 to 40": 17, "40 to 50": 17, "50 to 60": 15, "60 to 70": 7, "70 to 80": 2, "80 to 90": 1, "90 to 100": 1, "over 100": 4}, "percent_of_heat_by_branch": {"1": 38, "2": 32, "3": 24, "4": 1, "5": 1, "6": 1, "7 to 24": 4}, "modes_that_carry_the_most_heat": [{"branch": 1, "at": "q = (1/11, 0, 0)", "equivalent_wavevectors": 4, "frequency_cm-1": 16, "speed_km_per_s": 2.9, "lifetime_ps": 200, "percent_of_heat": 5.6}, {"branch": 2, "at": "q = (1/11, 0, 0)", "equivalent_wavevectors": 4, "frequency_cm-1": 17, "speed_km_per_s": 3.1, "lifetime_ps": 140, "percent_of_heat": 4.5}, {"branch": 3, "at": "q = (1/11, 0, 1/5)", "equivalent_wavevectors": 8, "frequency_cm-1": 45, "speed_km_per_s": 4.8, "lifetime_ps": 30, "percent_of_heat": 4.5}, {"branch": 3, "at": "q = (1/11, 0, 0)", "equivalent_wavevectors": 4, "frequency_cm-1": 26, "speed_km_per_s": 4.5, "lifetime_ps": 53, "percent_of_heat": 3.7}, {"branch": 2, "at": "q = (1/11, 0, 1/5)", "equivalent_wavevectors": 8, "frequency_cm-1": 28, "speed_km_per_s": 3.0, "lifetime_ps": 61, "percent_of_heat": 3.6}, {"branch": 1, "at": "q = (1/11, 0, 1/5)", "equivalent_wavevectors": 8, "frequency_cm-1": 18, "speed_km_per_s": 2.2, "lifetime_ps": 110, "percent_of_heat": 3.4}, {"branch": 3, "at": "q = (0, 0, 1/5)", "equivalent_wavevectors": 2, "frequency_cm-1": 32, "speed_km_per_s": 4.8, "lifetime_ps": 60, "percent_of_heat": 2.9}, {"branch": 3, "at": "q = (1/11, 1/11, 1/5)", "equivalent_wavevectors": 8, "frequency_cm-1": 54, "speed_km_per_s": 4.6, "lifetime_ps": 23, "percent_of_heat": 2.8}], "heat_capacity_weighted_anharmonic_linewidth_percent_of_frequency": 3.7, "cubic_forces_at_classical_thermal_displacements_percent_of_harmonic": 23, "four_phonon_percent_of_heat_carrying_phonons_scattering": 14, "tunnelling_percent_of_conductivity": 3}, "structure": {"cell": {"a": 5.449, "c": 10.134}, "sites": [["Li", "2a", 0, 0, 0], ["Cu", "4d", 0, 0.5, 0.25], ["As", "2b", 0, 0, 0.5], ["S", "8i", 0.2324, 0.2324, 0.3702]], "relaxed_in": "r²SCAN", "starting_structure": "a calculated one from the Alexandria database"}, "ground_state": {"method": "r²SCAN", "program": "dft", "energy_above_hull_meV_per_atom": 12, "magnetic_order": "none"}, "notes_on_the_results": {"notes": ["The conductivity would be 17% higher without four-phonon scattering, and 1% lower in the relaxation-time approximation.", "Our own correction for the longest sound waves, which phono3py's mesh samples poorly, gives 16% of the conductivity.", "The grains' walls are taken to scatter every phonon. The conductivity in grains includes 0.17 W/(m K) of tunnelling, which was calculated again with the walls' scattering added to the modes' widths.", "Tunnelling isn't calculated again for the mean values without four-phonon scattering and with one isotope of each element, but is held at 0.17 W/(m K).", "By the fitted force constants, the lowest optical mode at Γ is 82 cm⁻¹, moving the atoms mostly perpendicular to c, with 45% of its kinetic energy on Cu and 39% on S; and the lowest mode of the waves that double the cell, at q = (1/2, 0, 1/2), is 57 cm⁻¹, with 52% of its kinetic energy on Cu, 27% on S and 20% on As. A mode can be low because its atoms are heavy, so these shares needn't show which atom is held most loosely.", "A separate calculation of its harmonic spectrum, by frozen waves, found no imaginary mode at its own wavevectors."]}, "run_times": {"this_property": ["Drawing of randomly displaced supercells: 2 s on 4 vCPUs (Intel Xeon).", "r²SCAN single point, 46 runs: from 5 s (40 atoms, 12 k-points) to 32 s (40 atoms, 24 k-points) on 16 vCPUs, summing to 9.5 min.", "r²SCAN single point, 98 runs: from 15 s (24 atoms, 12 k-points) to 41 s (40 atoms, 9 k-points) on 4 vCPUs (Intel Xeon), summing to 43 min.", "r²SCAN DFPT permittivity and Born charges with their ground state (8 atoms, 147 k-points, 7×7×7 k-mesh for the density and further k-points of its own for the field's response): 22 s on 16 vCPUs (Intel Xeon).", "phono3py and FourPhonon, phonon Boltzmann transport with three-phonon scattering and randomly sampled four-phonon processes, after a fit of force constants to given forces (8 atoms, 1,210 three-phonon q-points): 2.5 min on 16 vCPUs (Intel Xeon).", "Together these used 6.2 vCPU-hours."]}}